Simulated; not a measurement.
{"formula": "Ti4MnRu5", "space_group": "P4/mmm", "property": "magnetic moments under pressure", "method": {"name": "r²SCAN, from cells of slightly less and more volume with the shape and atoms relaxed, at 0 K", "program": "dft", "known_error": "In our tests of r²SCAN on three strongly magnetic metals, the net moment's fall with pressure was within 12% of the measured one in two of them, but three times too small in YFe₂, and in 29 crystals whose d ln m/d ln V was 1 or more, another meta-GGA found no magnetic order in half, and typically differed by a factor of two in the rest."}, "notes": ["The remaining notes are on the crystal's structure and ground state.", "A non-collinear magnetic order, of which none was calculated, may be lower.", "r²SCAN can give a metal moments that are too large, or that the real one lacks, and can choose the wrong order."], "caution": "The crystal's structure or ground state is in some doubt; see the notes after the results.", "values": {"log_moment_slope_with_log_volume": 0.73, "hydrostatic_bulk_modulus_GPa": 215}, "structure": {"cell": {"a": 3.063, "c": 15.25}, "sites": [["Ti", "2g", 0, 0, 0.1957], ["Ti", "2g", 0, 0, 0.3985], ["Mn", "1a", 0, 0, 0], ["Ru", "1d", 0.5, 0.5, 0.5], ["Ru", "2h", 0.5, 0.5, 0.1025], ["Ru", "2h", 0.5, 0.5, 0.3004]], "relaxed_in": "r²SCAN", "starting_structure": "a calculated one from the Alexandria database"}, "ground_state": {"method": "r²SCAN", "program": "dft", "energy_above_hull_meV_per_atom": 6, "magnetic_order": "antiferromagnetic"}, "notes_on_the_results": {"notes": ["With 2% less and more volume (steps of 0.02 in ln V), and the shape and atoms relaxed, in the same magnetic order, the pressure changes by +4.50 and −4.10 GPa, which is a bulk modulus of 215 GPa. Each 1% of volume changes a by 0.32% and c by 0.37%.", "The integral of the spin density's size, which is 0.46 μB per atom, changes by −1.45% when squeezed and by +1.45% when stretched, so d ln m/d ln V is 0.73.", "The remaining notes are on the crystal's structure and ground state.", "In its magnetic order, a distortion shifts atoms by up to 0.02 Å, which is averaged out in the structure that is given."]}, "run_times": {"this_property": ["r²SCAN relaxation in a fixed cell, 6 runs (40 atoms, 180 k-points, spin-polarised): from 2.8 min (1 step) to 6.0 min (5 steps) on 16 vCPUs (Intel Xeon), summing to 24 min."]}}